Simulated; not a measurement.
{"property": "adsorption energy", "adsorbate": "EtOH", "adsorbate_name": "ethanol", "adsorbate_formula": "C2H6O", "surface": "TiN(111), with a full layer of F in the places of the next N", "series": ["Adsorption of water and the alcohols, ROH, on TiN(111), with a full layer of F in the places of the next N, changing the group R", "Adsorption of EtOH on TiN(111), changing how the surface is ended"], "definition": "The energy of the slab with one adsorbate, less those of the relaxed clean slab and the free adsorbate, so that a negative one means binding. It has no zero-point, thermal or spin–orbit term.", "method": "Plane-wave PAW DFT, with a dipole correction and Gaussian smearing of 0.2 eV, extrapolated to none. r²SCAN+rVV10 relaxed the slabs at a cutoff of 570 eV with a shifted 2×2 mesh, and their energies are single points with a shifted 3×3 mesh. rev-vdW-DF2 and vdW-DF2 each relaxed the lowest structure and its references again, with no search of its own (so a looser form may be lower in it) and with the slab scaled to its own lattice, at 510 eV (570 for vdW-DF2). The free adsorbate is in a box, at Γ with 0.01 eV of smearing, relaxed from a conformer that the learned potential OrbMol chose. The DFT code's cutoffs are the middle of a smooth edge, and its single points have its search for lower electronic states. The slab's runs have no spin.", "slab": "The slab was cut from the bulk crystal, with 7 atomic layers, of which 4 are Ti. The lowest 3 are held at the bulk's places. A held layer of O covers its back. Its cell has 48 Ti, 36 N, 12 F and 12 O, and one adsorbate on one side, which is 1.08 per nm².", "search": "The learned potential PET-MAD with D3 and another learned potential proposed poses from 240 starts and 48 further moves. DFT took a few steps in 10 trials, and went on to relax 4. The search was for the whole molecule, and didn't look for its reactions, whose products may lie much lower. Starts were put in contact, so a barrier may lie between the gas and a structure here.", "known_errors": "This sort of face wasn't checked against measurements. On others r²SCAN+rVV10 mostly bound small adsorbates too strongly, with mean errors of 23% for atoms, radicals and CO on bare metals, 31% for other molecules there and 41% on bare conducting compounds. Against the RPA on its own structures, on Cu, Ru, Mo and TiN, r²SCAN+rVV10 bound molecules more strongly by 0.42 eV on average (44%, in 38 cases), and atoms and radicals by 0.45 eV (12%, in 17). rev-vdW-DF2 did so by 21% and 13%. In 70 random cases, two searches that were at least as thorough as this one differed by over 0.05 eV in five (by up to 1.2 eV, or about 50%), and in a sixth only one of them found a minimum with the molecule whole. So a lower structure is missed in a few per cent or more. In 25 cases, 1.3 to 2 times the area moved the energy by 0.02 eV on average (1%), and 0.19 at most. On ten metallic faces two more held layers moved CO's and O's energies by 0.06 eV on average (2%), and by 0.13 at most.", "notes": ["The full, ordered layer is an idealised ending."], "adsorption_energy_eV": {"r²SCAN+rVV10": -0.29, "rev-vdW-DF2": -0.23, "vdW-DF2": -0.27}, "agreement": "The 3 functionals agree on the sign. They span 0.06 eV, or 21% of r²SCAN+rVV10's value.", "in_r²SCAN+rVV10": {"geometry": {"about": "A bond here is a distance within 0.4 Å of the sum of two covalent radii, or 0.3 Å with H.", "binding": "No atom of it is within bonding distance of the surface, and it has no ordinary hydrogen bond.", "pair_that_comes_nearest_to_a_bond_ang": {"adsorbate O to surface Ti": 3.57}, "height_of_its_lowest_O_over_the_outermost_F_ang": 2.33, "largest_move_in_the_slab_but_for_H_ang": {"F": 0.15}, "shortest_distance_to_its_periodic_images_ang": 6.94}, "parts_of_the_energy_eV": {"straining_the_slab": 0.02, "straining_the_adsorbate": 0.0, "joining_the_two_in_those_shapes": -0.31}, "rVV10's_term_within_the_whole_eV": -0.2, "bader_charges_e": {"net_on_the_adsorbate's_atoms": 0.02}, "dipole_of_the_free_adsorbate_debye": 1.54, "work_function_clean_and_covered_eV": [4.33, 4.17], "d_band_centre_of_the_clean_site_from_the_fermi_level_eV": {"Ti": 0.64}, "other_relaxed_structures": [{"binding": "No atom of it is within bonding distance of the surface. It donates 1 hydrogen bond.", "energy_from_the_same_zero_eV": -0.27}], "structure": {"about": "In Å, from the slab's nearest atom, with z along the outward normal.", "cell_ang": [[10.347, 0.0, 0.0], [-5.174, 8.961, 0.0], [0.0, 0.0, 30.0]], "adsorbate": ["C 0.36 -3.78 3.09", "C -0.25 -2.42 2.87", "O 0.76 -1.57 2.31", "H 1.19 -3.72 3.78", "H 0.72 -4.19 2.15", "H -0.39 -4.47 3.50", "H -1.11 -2.49 2.19", "H -0.61 -2.01 3.82", "H 0.38 -0.70 2.17"], "nearest_atoms_of_the_slab": ["F 0.00 0.00 0.00", "F 0.02 -3.04 -0.11", "F -2.54 -1.51 0.04", "F 2.63 -4.50 0.04", "F 0.02 -6.00 -0.01", "F 2.67 -1.54 -0.02", "F -2.53 -4.53 -0.01", "Ti 0.95 -4.57 -1.26", "Ti 0.93 -1.49 -1.25", "Ti -1.76 -3.00 -1.27", "F 2.63 1.48 0.04"]}}, "as_the_other_functionals_relaxed_it": {"rev-vdW-DF2": {"lattice_longer_by_percent": 0.1, "distance_from_its_O_to_Ti_ang": 3.73}, "vdW-DF2": {"lattice_longer_by_percent": 2.5, "distance_from_its_O_to_Ti_ang": 3.68}}, "orbital_levels_from_the_vacuum_eV": {"about": "An empty level within 1.2 eV of the vacuum is left out.", "r²SCAN+rVV10": {"free_adsorbate": {"highest_filled": -6.51}}}, "runs_below": "They are those on the slab with its adsorbate, and any that ran out of memory. The references' had like inputs, and are left out with their warnings. The first steps were stopped after six on purpose, which the DFT code can call a failure.", "run_times": ["relaxations with a learned potential, and not DFT (117 atoms): 27 s on one shared H100.", "search for poses with the learned potential PET-MAD-S 1.6.0 and D3 (117 atoms): 1,161 s on 16 vCPUs (AMD EPYC).", "r²SCAN+rVV10 first steps from several poses in the DFT code, 3 runs (117 atoms): 1,080 to 1,184 s each on 8 vCPUs (AMD EPYC, Intel Xeon).", "r²SCAN+rVV10 relaxation, 4 runs (117 atoms): 90 to 663 s each on 8 vCPUs (AMD EPYC, Intel Xeon).", "run in the DFT code that needed more memory, 2 runs: 607 to 920 s each on 8 vCPUs (AMD EPYC).", "r²SCAN+rVV10 single point (117 atoms): 1,397 s on 16 vCPUs (Intel Xeon).", "r²SCAN+rVV10 single point, 3 runs (117 atoms): 488 to 928 s each on 8 vCPUs (AMD EPYC, Intel Xeon).", "rev-vdW-DF2 relaxation (117 atoms): 554 s on 8 vCPUs (AMD EPYC).", "rev-vdW-DF2 single point (117 atoms): 233 s on 8 vCPUs (Intel Xeon).", "vdW-DF2 relaxation (117 atoms): 764 s on 8 vCPUs (AMD EPYC).", "vdW-DF2 single point (117 atoms): 208 s on 8 vCPUs (AMD EPYC)."]}